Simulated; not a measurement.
{"defect": "a vacancy of O", "passivant": "2 F", "place": "5.2 Å into the amorphous SiO₂ from interface 1, Si(001) under SiO₂", "stack": "SiO₂ on Si(001) (model 2)", "series": ["the passivants of one O vacancy (at O216, a vacancy of O) in a stack of SiO₂ on Si(001) (model 2), by the passivant", "2 F at the O vacancy of amorphous SiO₂ in a stack of SiO₂ on Si(001) (model 2), by its depth at interface 1, Si(001) under SiO₂"], "model": "The clean cell has 257 atoms and is 12.2 × 12.2 Å in the plane. It repeats 18 Å of Si and 12 Å of amorphous SiO₂, with no vacuum. In the plane the Si has r²SCAN's lattice constant (a = 5.444 Å). The film is one small, fully bonded network of about 2.2 g/cm³, which stands in for the glass. The channel's atoms with one, two and three bonds to O number 5, 4 and 3 at interface 1, and 3, 4 and 5 at interface 2. The cell is one of 48 networks that were annealed by switching bonds under a model of springs, with six H atoms on chosen sorts of site. The learned potential PET-MAD relaxed the lowest, and r²SCAN chose among eight for a low energy, a clean gap, a small field in the channel and a usual density. The cell was aged until 47 anneals and pushes with PET-MAD proposed nothing that r²SCAN put 0.01 eV lower. r²SCAN then relaxed its atoms and its period. A real interface has many local structures, and this is only one.", "method": "Plane-wave PAW DFT in our DFT code, with waves that fade out about a cutoff of 510 eV and end at 561, the one k-point (¼, ¼, ¼) and 0.01 eV of Gaussian smearing. The meta-GGA r²SCAN and the screened hybrid HSE06 each relaxed all the atoms, at a fixed lattice. The learned potential PET-MAD, which knows no charge, relaxed 48 starts of the bare defect and 52 with the passivant, and proposed their forms. Rough neutral single points, and then the relaxed states' orbitals, suggested which charges could be stable with the Fermi level between about -1.6 and 2.7 eV on HSE06's scale below. No charge past ±4 was tried, nor past ±2 in a cell that differs from the clean one only by an O atom or an added H. r²SCAN relaxed the likeliest forms, and any that were built by rule, with the charge +2, +1 or 0 when bare and 0 with the passivant. In each charge that the bare defect or the passivated one held, it also relaxed any new form among the lowest two that another learned potential found from those forms and 32 or more distortions. For the bare and the passivated defect that search had two rounds, whose starts and forms are counted together, repeats included. The second had more and other distortions, and handed up to twice as many forms to r²SCAN. HSE06 relaxed the lowest of them, and further starts. Each charge's lowest state was then solved again with a free spin and a search for lower electronic states. A charge counts only if it stays at the defect, and its periodic images are removed by this study's own solution of Komsa and Pasquarello's model for layered dielectrics. The single points are only of the charges that HSE06 holds. So small a cell can't show a shallow level. A layer's band edges are calculated apart, in the same functional on a k-mesh, and lined up by the potential at its inner atoms. They are the bulk material's, and lack a thin layer's confinement, though a monolayer's are those of the lone sheet. A crystal's have r²SCAN's shift from spin–orbit coupling, which nothing else has, and a glass's lie in the tails of its bands. No energy has vibrations or temperature.", "known_errors": "Against 10 measured activation energies of H₂'s reaction with dangling bonds and of the H's loss, with zero-point terms, HSE06 was 0.35 eV off on average (16% of their size). That missed our marks, but beat predicting no change between like cases. The others' mean misses were: HISS 0.36 eV (17%), r²SCAN 0.39 eV (18%). At the Si and Ge of a channel, its barriers counted from H₂ in the gas were on average 0.33 eV too low (21%), and its energies to free an H atom 0.48 eV too high (18%). Some of the measured barriers count from H₂ dissolved in the oxide, which could move that first error by 0.1 eV (6%) either way. Those are all in Si, SiGe, SiC or SiO₂, and no other material's, passivant's or step's energy was checked. r²SCAN's anharmonic X–H stretches were on average 2.6% from 12 measured ones, some of them on free surfaces. That failed our check, as it did no better between like cases than predicting no change. Against 10 measured levels of dangling bonds at Si and SiC under SiO₂, HSE06 was 0.58 eV off on average (28% of the gap). That failed our check, as it did no better between like cases than predicting no change. On Si its +1/0 levels were on average 0.31 eV too low (28%), and its 0/−1 levels 0.13 eV too high (12%). On SiC those of a C adatom over a second-layer C, which may not be the measured centre, were 2.01 eV too high (62%). Against 46 measured levels of main-group defects in bulk crystals, placed in the middle of such stacks' channels, HSE06 gave a value for 43, and was 0.13 eV off on average (7% of the gap). That missed our marks, but beat predicting no change between like cases. Against 24 measured levels of transition metals placed likewise, HSE06 was 0.18 eV off on average (13% of the gap). That passed our check. Against 9 measured levels in insulators, which are less surely assigned, HSE06 gave a value for 7, and was 0.54 eV off on average (8% of the insulator's calculated gap), mostly too low. That missed our marks, but beat predicting no change between like cases. Against 36 measured valence offsets at insulators, HSE06 was 0.73 eV off on average (36% of their size), mostly too low. That missed our marks, but beat predicting no change between like cases. HSE06's isotropic hyperfine couplings were a median of 22% from 9 measured ones. That missed our marks, but beat predicting no change between like cases. This stack's HSE06 barrier for holes from Si into amorphous SiO₂, as a mean over its interfaces, is 0.73 eV (16%) under the median of 4 laboratories' measurements. This stack's HSE06 barrier for electrons from the valence edge of Si into amorphous SiO₂, as a mean over its interfaces, is 0.51 eV (12%) under the median of 2 laboratories' measurements. A 4×4 k-mesh moved r²SCAN's formation energies of seven defects by up to 0.03 eV (about 1%) in a stack on Si that is 12 Å wide, and a Si vacancy's by 0.18 eV (about 5%) in one of 11 Å. The search for forms had one round unless the method says two, and it can miss a lower one, above all in a glass. After one round, a harder search put some charge over 0.1 eV lower in r²SCAN in 18 of 70 random defects, by 0.55 eV on average (19% of those formation energies) and up to 1.3. After two, a third round did so in 8 of 50 others, by 0.47 eV on average (23% of those formation energies) and up to 1.0. A state with fewer than two unpaired electrons had our DFT code's light search for lower electronic states, and its standard one lowered none of 180 such states. In 139 defects, VASP's r²SCAN levels on the same structures differed by 0.02 eV on average (0.8% of the first layer's HSE06 gap). In 73 cases drawn at random, a wider search from another seed found a passivated form over 0.1 eV lower in r²SCAN for 21, by up to 3.44 eV (74% of its binding energy). In 69 cases, VASP's r²SCAN binding energy on the same structures differed by 0.03 eV on average (0.5%).", "notes": ["The lone interstitial: In HSE06's charge −1 it brings the new bond Si164–F258.", "Bare: The defect may have further levels in its own layer's wider gap, since a charge whose orbital lies in the bands of Si can't be kept on it here.", "Bare: At a level outside the gap of Si, one of the two charges would in time give its carrier to those bands. It stays at the defect here, since this thin cell's gap is wider or its own atoms hold it.", "With the passivant: No other charge was run, as no form had an orbital at the defect that could take one in that range. This cell can't show a shallow level.", "With the passivant: The defect may have further levels in its own layer's wider gap, since a charge whose orbital lies in the bands of Si can't be kept on it here."], "conventions": "Edges, levels and orbitals count from each functional's own valence edge of Si, where that layer comes nearest to the bare defect, though a lone interstitial inside that layer counts from the edge at its own place. A built-in field makes that edge vary with depth, which moves any energy that changes the charge. A binding energy is what it takes to remove the passivant, and a reaction energy is negative where passivation gives energy off. An energy at an edge or at mid-gap has the Fermi level there in Si, and each defect in its lowest held charge. Atoms keep their numbers in the clean stack, added ones follow those, and z runs across the layers. Each near atom is at its periodic image nearest the defect, so a bond may cross the cell's edge. An IAO charge is an atom's charge in our DFT code's intrinsic atomic orbitals.", "band_edges_eV": {"HSE06": {"Si": {"valence": 0.0, "conduction": 1.13}, "amorphous SiO₂": {"valence": -3.77, "conduction": 3.71}}, "HISS": {"Si": {"valence": 0.0, "conduction": 1.41}, "amorphous SiO₂": {"valence": -4.27, "conduction": 4.27}}, "TASK": {"Si": {"valence": 0.0, "conduction": 1.0}, "amorphous SiO₂": {"valence": -3.53, "conduction": 4.96}}, "r²SCAN": {"Si": {"valence": 0.0, "conduction": 0.76}, "amorphous SiO₂": {"valence": -3.17, "conduction": 3.19}}, "G₀W₀ from HSE06, in the bulk crystal, on HSE06's scale, with no like correction to the defect's levels": {"known_error": "G₀W₀'s edges aren't shown to be better than the hybrids'. It has no vertex terms or vibrations, its gap of Si is 1.41 eV, or 26% over the 1.12 measured at room temperature, and a start from r²SCAN made seven crystals' gaps 6 to 15% narrower.", "Si": {"valence": -0.55, "conduction": 0.86}}}, "binding_energy_eV": {"against 2 free F atoms": {"with both in charge 0": {"HSE06": 11.27, "HISS": 11.67, "r²SCAN": 11.67}, "at the valence edge": {"HSE06": 11.27, "HISS": 11.67, "r²SCAN": 11.67}, "at mid-gap": {"HSE06": 11.27, "HISS": 11.67, "r²SCAN": 11.67}, "at the conduction edge": {"HSE06": 11.27, "HISS": 11.67, "r²SCAN": 11.67}}, "against 2 separate atoms of interstitial F, as found at one place 5.4 Å into the amorphous SiO₂": {"at the valence edge, where HSE06 gives that the charge −1": {"HSE06": 6.27, "r²SCAN": 5.53}, "at mid-gap, where HSE06 gives that the charge −1": {"HSE06": 5.15, "r²SCAN": 4.77}, "at the conduction edge, where HSE06 gives that the charge −1": {"HSE06": 4.02, "r²SCAN": 4.01}}}, "reaction_energy_at_mid-gap_eV": {"exchanging atoms with F₂ molecules": {"HSE06": -9.71, "HISS": -10.37, "r²SCAN": -9.96}, "from 2 HF, giving off H₂": {"HSE06": -3.9, "HISS": -4.29, "r²SCAN": -4.32}}, "effect on the gap of Si": {"bare, it is neutral across the gap; with the passivant, it is neutral across the gap": ["HSE06", "HISS", "r²SCAN"]}, "lowest_held_charges_as_the_Fermi_level_rises_through_that_gap": {"bare": {"HSE06": ["0"], "HISS": ["0"], "TASK": ["0"], "r²SCAN": ["0"]}, "passivated": {"HSE06": ["0"], "HISS": ["0"], "r²SCAN": ["0"]}}, "charge_transition_levels_eV": {"bare": {"+2/+1, which are never the lowest together in HSE06": {"HSE06": 0.5, "HISS": 0.67, "TASK": 0.07, "r²SCAN": 0.18}, "+2/0": {"HSE06": -0.57, "HISS": -0.38, "TASK": -1.01, "r²SCAN": -0.87}, "+1/0, which are never the lowest together in HSE06": {"HSE06": -1.64, "HISS": -1.43, "TASK": -2.09, "r²SCAN": -1.92}}, "passivated": "No deep level was found."}, "agreement_of_the_functionals": {"spread_of_the_binding_energy_at_mid-gap": "0.40 eV, or 4% of HSE06's binding energy", "all_give_the_reaction_with_the_elements_one_sign": true, "all_give_one_effect_on_the_gap": true}, "bare_at_mid-gap_in_HSE06": [{"charge": "0", "net_spin_moment_mu_B": 0, "atoms": [{"atom": "Si148", "bonds_angstrom": {"O218": 1.607, "O230": 1.642, "O248": 1.646, "Si2": 2.486}, "bond_angles_degrees": [101.9, 104.9, 106.0, 107.1, 107.9, 127.0], "iao_charge": 1.4, "iao_charge_in_the_clean_stack": 1.85}, {"atom": "Si2", "bonds_angstrom": {"O210": 1.638, "O247": 1.649, "O246": 1.651, "Si148": 2.486}, "bond_angles_degrees": [99.2, 104.4, 106.5, 108.6, 110.1, 127.3], "iao_charge": 1.39, "iao_charge_in_the_clean_stack": 1.84}], "distances_across_the_defect_angstrom": {"Si148–Si2": 2.49}, "new_bonds_angstrom": {"Si2–Si148": 2.49}, "largest_move_of_a_host_atom_angstrom": {"within 5 Å": 0.44, "beyond": 0.18}, "localised_orbitals": [{"eV": -2.85, "spin": "both", "filling": 1.0, "share_on_the_near_atoms": 0.66, "largest_shares": {"Si2": 0.17, "Si148": 0.17, "O210": 0.09, "O218": 0.06}}], "included_correction_for_periodic_images_eV": 0.0}], "passivated_in_HSE06": [{"charge": "0", "net_spin_moment_mu_B": 0, "atoms": [{"atom": "F258", "bonds_angstrom": {"Si2": 1.575}, "iao_charge": -0.54}, {"atom": "F259", "bonds_angstrom": {"Si148": 1.58}, "iao_charge": -0.54}, {"atom": "Si148", "bonds_angstrom": {"F259": 1.58, "O218": 1.592, "O248": 1.604, "O230": 1.607}, "bond_angles_degrees": [102.9, 106.1, 107.6, 110.6, 112.7, 117.1], "iao_charge": 1.91, "iao_charge_in_the_clean_stack": 1.85}, {"atom": "Si2", "bonds_angstrom": {"F258": 1.575, "O210": 1.616, "O246": 1.618, "O247": 1.62}, "bond_angles_degrees": [106.0, 107.7, 107.8, 110.4, 110.7, 114.1], "iao_charge": 1.91, "iao_charge_in_the_clean_stack": 1.84}], "distances_across_the_defect_angstrom": {"Si148–Si2": 4.5}, "new_bonds_angstrom": {"Si2–F258": 1.57, "Si148–F259": 1.58}, "largest_move_of_a_host_atom_angstrom": {"within 5 Å": 1.25, "beyond": 0.25}, "included_correction_for_periodic_images_eV": 0.0, "near_atoms_angstrom": {"Si148": [0.98, -0.44, 1.04], "F258": [-0.91, 0.52, -1.36], "O248": [-0.1, 0.58, 1.66], "O218": [1.75, 0.23, -0.18], "O230": [0.43, -1.85, 0.5], "F259": [1.93, -0.74, 2.27], "Si2": [-1.93, -0.11, -2.38], "O210": [-2.54, -1.45, -1.71], "O231": [-3.35, 1.27, 0.55], "Si167": [-3.04, -2.33, -0.45], "O186": [-0.63, -2.85, 2.62], "O247": [-1.12, -0.47, -3.73], "O246": [-3.03, 1.04, -2.67], "O184": [4.29, -1.1, 1.09], "Si3": [4.77, 0.4, 0.68], "O177": [4.25, 1.57, 1.69], "O249": [3.52, -3.45, 2.33], "Si160": [4.51, -2.14, 2.31], "O206": [0.58, -2.37, 4.95], "O208": [4.26, -1.31, 3.65], "O185": [3.88, 1.27, 4.23]}}], "higher_forms_with_the_passivant": {"charge 0": {"r²SCAN": [{"eV_higher": 0.62, "net_spin_moment_mu_B": 0, "new_bonds_angstrom": {"Si2–F258": 1.58, "Si148–F259": 1.58}}]}}, "run_times": ["r²SCAN relaxation in our DFT code, 28 runs (256 to 258 atoms): 65 to 1,785 s each on 16 vCPUs (AMD EPYC, Intel Xeon).", "search of the defect's forms with the learned potential PET-MAD, 6 runs (256 to 258 atoms): 174 to 453 s each on 16 vCPUs (AMD EPYC, Intel Xeon).", "r²SCAN single point with a search for lower states in our DFT code, 5 runs (256 to 258 atoms): 101 to 260 s each on 16 vCPUs (AMD EPYC).", "r²SCAN rough single points on the proposed forms in our DFT code, 14 runs (256 to 258 atoms): 38 to 160 s each on 16 vCPUs (AMD EPYC, Intel Xeon).", "relaxations with a learned potential, and not DFT, 10 runs (256 to 258 atoms): 6 to 13 s each on one shared H100.", "HSE06 relaxation in our DFT code, 4 runs (256 to 257 atoms): 21 to 27 s each on one H200.", "HSE06 single point with a search for lower states in our DFT code, 5 runs (256 to 258 atoms): 32 to 61 s each on one H200.", "HISS single point with a search for lower states in our DFT code, 4 runs (256 to 257 atoms): 46 to 62 s each on one H200.", "TASK single point with a search for lower states in our DFT code, 4 runs (256 to 257 atoms): 102 to 232 s each on 16 vCPUs (AMD EPYC).", "r²SCAN relaxation in our DFT code, 5 runs (258 atoms): 12 to 15 s each on one H100.", "r²SCAN single point with a search for lower states in our DFT code (258 atoms): 11 s on one H100.", "HSE06 relaxation in our DFT code, 2 runs (258 atoms): 16 to 17 s each on one H100.", "HSE06 single point with a search for lower states in our DFT code (258 atoms): 35 s on one H100.", "HISS single point with a search for lower states in our DFT code (258 atoms): 50 s on one H100."]}